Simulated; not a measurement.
{"formula": "AgGaTe2", "space_group": "I-42d", "property": "sound speeds, the Debye temperature, and rough estimates of the thermal conductivity", "method": {"name": "Christoffel's equation for sound, starting from the crystal as relaxed in LAK", "program": "VASP 6.6.1", "run_in": "LAK", "by_quantity": ["Debye temperature, longitudinal speed of sound, transverse speed of sound: LAK, from the elastic constants"], "in_general": "The elastic constants, from strained cells in the ground state's own method, give the speeds and the Debye temperature. Cahill's model gives the conductivity of a glass, and Slack's formula a rough one for the crystal, with no scattering calculated and the anharmonicity guessed from Poisson's ratio. In our test on 51 measured crystals, with r²SCAN's elastic constants, Slack's was typically off by a factor of 2.6, either way. The ground state's own program gives the stresses. Our own scripts fit the elastic constants to them, and apply the published formulas."}, "structure": {"cell": {"a": 6.537, "c": 12.317}, "sites": [["Ag", "4a", 0, 0, 0], ["Ga", "4b", 0, 0, 0.5], ["Te", "8d", 0.2736, 0.25, 0.125]], "relaxed_in": "LAK", "starting_structure": "a measured one from the Crystallography Open Database"}, "values": {"longitudinal_sound_speed_of_a_polycrystal_in_km/s": 3.47, "shear_sound_speed_of_a_polycrystal_in_km/s": 1.83, "Debye_mean_of_the_sound_speeds_in_km/s": 2.03, "highest_sound_speed_in_any_direction_in_km/s": 3.67, "lowest_sound_speed_in_any_direction_in_km/s": 1.46, "acoustic_impedance_of_a_polycrystal_in_MRayl": 19.0, "Debye_temperature_from_the_elastic_constants_in_K": 189, "least_lattice_thermal_conductivity_at_300_K_by_Cahill's_model_in_W/(m_K)": 0.38, "lattice_thermal_conductivity_at_300_K_by_Slack's_formula_in_W/(m_K)": 1.8}, "notes_on_the_results": {"notes": ["Sound, from the elastic constants by VASP's LAK: in a polycrystal 3.47 km/s lengthwise and 1.83 in shear, from a bulk modulus of 41.4 GPa, a shear modulus of 18.3 GPa and a density of 5.46 g/cm³. Its acoustic impedance is 19.0 MRayl.", "The three waves' speeds in km/s are 3.31, 2.10 and 2.10 along a; 3.15, 2.10 and 2.10 along c. Over all directions they range from 1.46 to 3.67.", "Debye temperature: 189 K, from a mean speed of 2.03 km/s, which is over the single crystal's directions and weights the slowest waves most.", "Cahill's model gives 0.38 W/(m K) at 300 K for the conductivity that its lattice would have as a glass, which is roughly the least that it could have.", "Slack's formula gives 1.8 W/(m K) at 300 K, for 8 atoms in the primitive cell and a Grüneisen parameter of 1.82, which is only guessed from Poisson's ratio, 0.31. No scattering of phonons was calculated."]}, "run_times": {"this_calculation": ["The learned potential PET-OMat, finite-difference Hessian to precondition DFT's relaxation, 5 runs (8 atoms): 8 to 11 s each on 4 vCPUs (Intel Xeon), summing to 50 s.", "VASP, LAK relaxation in a fixed cell for the elastic constants, 5 runs (8 atoms, 200 k-points): from 3.4 min (1 step) to 63 min (8 steps) on 16 vCPUs (AMD EPYC), summing to 2.1 h.", "Together these used 34 vCPU-hours."]}}